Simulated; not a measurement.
{"formula": "K2LaNpO6", "space_group": "Fm-3m", "property": "refractive index and optical absorption", "method": {"name": "r²SCAN with spin–orbit coupling, by independent particles, with the shift that would give HSE06's gap without the coupling, and without excitons, local fields or phonons", "program": "dft", "known_error": "In our tests it missed 15 measured gaps of compounds of Tl, Pb or Bi by 0.4 eV on average, mostly too low, and eight refractive indices were 4% too high."}, "notes": ["Each transition is smeared by 0.1 eV, which limits how well an onset is placed.", "The remaining notes are on the crystal's structure and ground state.", "Where empty 5f levels set the gap, that in r²SCAN can be far narrower than a hybrid functional's, and we haven't tested it against measurement.", "With spin–orbit coupling a gap in r²SCAN is usually too narrow, so it needn't be nearer the real one than the gap without."], "structure": {"cell": {"a": 8.786}, "sites": [["K", "8c", 0.25, 0.25, 0.25], ["La", "4a", 0, 0, 0], ["Np", "4b", 0.5, 0.5, 0.5], ["O", "24e", 0.2708, 0, 0]], "relaxed_in": "r²SCAN", "starting_structure": "a calculated one from the Alexandria database"}, "values": {"refractive_index_at_long_wavelengths": 1.97, "electronic_permittivity": 3.9, "refractive_index_at_589_nm": 2.04, "abbe_number": 19, "onset_of_direct_absorption_at_1_per_μm_eV": 3.27, "onset_above_band_gap_eV": 0.52, "onset_of_direct_absorption_at_10_per_μm_eV": 4.48, "direct_absorption_at_589_nm_per_μm": 0, "efficiency_of_an_ideal_solar_cell_0.5_μm_thick_by_direct_absorption_percent": 2.9}, "ground_state": {"method": "r²SCAN", "program": "dft", "energy_above_hull_meV_per_atom": 26, "magnetic_order": "none"}, "notes_on_the_results": {"notes": ["Every transition is moved up by 1.76 eV, which without the coupling would make the least direct gap 3.16 eV, as in HSE06. The coupling narrows r²SCAN's least direct gap by 0.39 eV, to 1.00 eV, which the shift makes 2.77 eV. It narrows r²SCAN's band gap by 0.40 eV, and the same change turns the 3.16 eV in HSE06 into 2.75 eV.", "Direct absorption that is under 1 per μm, but can still matter in a thick piece, begins at the least direct gap of 2.77 eV.", "Up to 10 eV, the mean ε₂, smoothed by 0.1 eV, has 6 peaks, of which the lowest in energy and the most prominent are 0.67 at 3.6 eV, 4.9 at 4.7 eV, 2.9 at 6.2 eV and 6.0 at 7.4 eV.", "Sunlight (AM1.5G) offers 3.5 mA/cm² above the band gap of 2.75 eV, of which a film 500 nm thick on a mirror, with no reflection at its front, absorbs 1.3. With only the radiative loss of a perfect absorber with that gap, a film's efficiency would be 2.9%. That is as uncertain as the absorption near the edge.", "Without the coupling, by the same functional and shift, absorption would reach 1 per μm at 4.07 eV, which is 0.91 eV above its band gap of 3.16 eV; the index at 589 nm would be 2.05; the Abbe number would be 20.5; a film's efficiency would be 0.1%.", "With an empty 5f shell, the real absorption can begin far under HSE06's gap. UO₃'s begins about 1 eV under it (Wei et al., Chem. Sci. 16, 6744, 2025), and uranyl salts absorb from 2.5 eV (Skrodzki et al., Sci. Rep. 8, 11629, 2018), though our HSE06 gives UO₂F₂ a gap of 5.0 eV. The shift exceeds the unshifted direct gap with the coupling, so the strength of the absorption near the edge is uncertain. r²SCAN misplaces the f levels of La and Np, so the transitions from or to them are unreliable."]}, "run_times": {"this_property": ["HSE06 single point with band energies (10 atoms, 5×5×5 k-mesh, bands at 3 k-points): 38 s on 16 vCPUs (Intel Xeon).", "r²SCAN+SOC single point with band energies (10 atoms, 4×4×4 k-mesh, with a search for the band edges over many further k-points): 27 s on 16 vCPUs (Intel Xeon).", "r²SCAN+SOC single point with independent-particle optics (10 atoms, 6×6×6 k-mesh, 30×30×30 k-mesh for the optics, 118 empty bands): 27 min on 32 vCPUs (Intel Xeon).", "r²SCAN single point with independent-particle optics (10 atoms, 6×6×6 k-mesh, 30×30×30 k-mesh for the optics, 59 empty bands): 2.7 min on 16 vCPUs (Intel Xeon).", "r²SCAN single point with independent-particle optics (10 atoms, 5×5×5 k-mesh, 59 empty bands, k·p interpolation between the k-points): 60 s on 4 vCPUs (Intel Xeon).", "Together these used 15 vCPU-hours."]}}